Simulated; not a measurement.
{"formula": "Pt6Cu5Sn", "space_group": "Cmmm", "property": "Mössbauer parameters", "of": {"nucleus": "119Sn"}, "method": {"name": "r²SCAN", "program": "dft", "known_error": "In our tests its isomer shifts missed 27 measured ones by 0.12 mm/s on average, and its splittings were typically a quarter off, and too large for tin(II)."}, "notes": ["The parameters are for atoms at rest. Velocities are for the γ ray of 23.87 keV. The splitting has the sign of eQVzz, for the excited level's tabulated quadrupole moment Q of −132 mb (Stone, IAEA, INDC(NDS)-0833, 2021).", "The isomer shift is against CaSnO₃ or SnO₂, from the density at the nucleus by a straight line that is fitted to the measured shifts of 27 sites. How well it ranks similar crystals hasn't been tested.", "Spin–orbit coupling is left out, which can move the gradients at and beside Pt and Sn. In our tests it moved some heavy elements' by next to nothing, and Bi's in Bi₂Se₃ by over half."], "values": {"sites": {"Sn": {"isomer_shift_mm_per_s": 1.22, "quadrupole_splitting_mm_per_s": 0.55, "Vzz_1e21_V_per_m2": -6.63, "asymmetry": 0.07, "Vzz_axis": "along c"}}}, "structure": {"cell": {"a": 3.987, "b": 11.906, "c": 7.131}, "sites": [["Pt", "4k", 0, 0, 0.2429], ["Pt", "8n", 0, 0.3315, 0.2421], ["Cu", "2b", 0.5, 0, 0], ["Cu", "4i", 0, 0.166, 0], ["Cu", "4j", 0, 0.1753, 0.5], ["Sn", "2c", 0.5, 0, 0.5]], "relaxed_in": "r²SCAN", "starting_structure": "a guess, made by putting other elements into a known structure and scaling its cell"}, "ground_state": {"method": "r²SCAN", "program": "dft", "energy_above_hull_meV_per_atom": 0, "magnetic_order": "none"}, "notes_on_the_results": {"notes": ["By Löwdin's projections, Sn's valence shell holds 1.37 s and 2.81 p electrons, of which the p orbital along the axis of Vzz holds 0.97 electrons, and the two across it 0.92 each on average. These counts move charge from anions to cations, so they compare only between sites with like neighbours, and to about 0.03 electron. In our tests an imbalance of under 0.2 electron followed the gradient poorly. In a few test crystals an s electron was worth about +3.6 mm/s of shift, and a p electron −0.4."]}, "run_times": {"this_property": ["r²SCAN single point with electric field gradients, 2 runs (12 atoms): 19 s (540 k-points) and 25 s (1,120 k-points) on 16 vCPUs (Intel Xeon).", "r²SCAN single point (12 atoms, 540 k-points): 23 s on 16 vCPUs (Intel Xeon).", "Together these used 18 vCPU-minutes."]}}